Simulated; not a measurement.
{"formula": "Na3P3O6N3H3·H2O", "space_group": "C2", "property": "electric field gradients and quadrupole couplings", "method": {"name": "r²SCAN", "program": "dft", "known_error": "In our tests on 74 crystals, 83 quadrupole couplings of various elements lay typically 10% from the measured ones, and within 25% four times in five, though small ones can be far off."}, "notes": ["The gradients are for atoms at rest. Vzz is the tensor's principal value of largest size. A coupling is the size of eQVzz/h, for the isotope's tabulated quadrupole moment Q (Stone, IAEA, INDC(NDS)-0833, 2021). A site's number counts its element's sites in the structure's order.", "Our tests had no ²H, and no ¹⁴N in a molecule. Where water or a CH₃, NH₃ or NH₄ group turns, a measured coupling is an average, and can be far smaller.", "The remaining notes are on the crystal's structure and ground state.", "The gap in r²SCAN is typically 20 to 30% too narrow, by our tests."], "caution": "Some of these results are doubtful; see the notes after them.", "values": {"sites": {"Na1": {"Vzz_1e21_V_per_m2": 1.36, "asymmetry": 0.25, "Vzz_axis": "at 80° to its shortest bond (to O)", "isotope": "23Na", "quadrupole_coupling_size_MHz": 3.43, "highest_NQR_line_MHz": 1.73}, "Na2": {"Vzz_1e21_V_per_m2": 0.4, "asymmetry": 0.3, "Vzz_axis": "at 54° to its shortest bond (to O)", "isotope": "23Na", "quadrupole_coupling_size_MHz": 1.02, "highest_NQR_line_MHz": 0.517}, "Na3": {"Vzz_1e21_V_per_m2": -0.84, "asymmetry": 0.74, "Vzz_axis": "towards a neighbouring O", "isotope": "23Na", "quadrupole_coupling_size_MHz": 2.1, "highest_NQR_line_MHz": 1.14}, "Na4": {"Vzz_1e21_V_per_m2": -1.34, "asymmetry": 0.39, "Vzz_axis": "at 15° to its shortest bond (to O)", "isotope": "23Na", "quadrupole_coupling_size_MHz": 3.36, "highest_NQR_line_MHz": 1.72}, "P1": {"Vzz_1e21_V_per_m2": -4.14, "asymmetry": 0.65}, "P2": {"Vzz_1e21_V_per_m2": -4.23, "asymmetry": 0.68}, "P3": {"Vzz_1e21_V_per_m2": -4.64, "asymmetry": 0.71}, "O1": {"Vzz_1e21_V_per_m2": -12.7, "asymmetry": 0.89, "isotope": "17O", "quadrupole_coupling_size_MHz": 7.84, "highest_NQR_line_MHz": 2.11}, "O2": {"Vzz_1e21_V_per_m2": -11.7, "asymmetry": 0.94, "isotope": "17O", "quadrupole_coupling_size_MHz": 7.26, "highest_NQR_line_MHz": 1.94}, "O3": {"Vzz_1e21_V_per_m2": 7.78, "asymmetry": 0.16, "isotope": "17O", "quadrupole_coupling_size_MHz": 4.82, "highest_NQR_line_MHz": 1.44}, "O4": {"Vzz_1e21_V_per_m2": 7.72, "asymmetry": 0.2, "isotope": "17O", "quadrupole_coupling_size_MHz": 4.78, "highest_NQR_line_MHz": 1.42}, "O5": {"Vzz_1e21_V_per_m2": 7.51, "asymmetry": 0.31, "isotope": "17O", "quadrupole_coupling_size_MHz": 4.65, "highest_NQR_line_MHz": 1.37}, "O6": {"Vzz_1e21_V_per_m2": 7.59, "asymmetry": 0.44, "isotope": "17O", "quadrupole_coupling_size_MHz": 4.7, "highest_NQR_line_MHz": 1.36}, "O7": {"Vzz_1e21_V_per_m2": 7.79, "asymmetry": 0.08, "isotope": "17O", "quadrupole_coupling_size_MHz": 4.82, "highest_NQR_line_MHz": 1.45}, "O8": {"Vzz_1e21_V_per_m2": 7.41, "asymmetry": 0.48, "isotope": "17O", "quadrupole_coupling_size_MHz": 4.59, "highest_NQR_line_MHz": 1.32}, "N1": {"Vzz_1e21_V_per_m2": -8.07, "asymmetry": 0.01, "isotope": "14N", "quadrupole_coupling_size_MHz": 3.99, "highest_NQR_line_MHz": 3.0}, "N2": {"Vzz_1e21_V_per_m2": -8.0, "asymmetry": 0.05, "isotope": "14N", "quadrupole_coupling_size_MHz": 3.95, "highest_NQR_line_MHz": 3.01}, "N3": {"Vzz_1e21_V_per_m2": -7.77, "asymmetry": 0.1, "isotope": "14N", "quadrupole_coupling_size_MHz": 3.84, "highest_NQR_line_MHz": 2.98}, "H1": {"Vzz_1e21_V_per_m2": 3.15, "asymmetry": 0.1, "isotope": "2H", "quadrupole_coupling_size_MHz": 0.217, "highest_NQR_line_MHz": 0.169}, "H2": {"Vzz_1e21_V_per_m2": 3.34, "asymmetry": 0.12, "isotope": "2H", "quadrupole_coupling_size_MHz": 0.231, "highest_NQR_line_MHz": 0.18}, "H3": {"Vzz_1e21_V_per_m2": 3.07, "asymmetry": 0.17, "isotope": "2H", "quadrupole_coupling_size_MHz": 0.212, "highest_NQR_line_MHz": 0.168}, "H4": {"Vzz_1e21_V_per_m2": 3.17, "asymmetry": 0.17, "isotope": "2H", "quadrupole_coupling_size_MHz": 0.219, "highest_NQR_line_MHz": 0.174}, "H5": {"Vzz_1e21_V_per_m2": 3.24, "asymmetry": 0.17, "isotope": "2H", "quadrupole_coupling_size_MHz": 0.224, "highest_NQR_line_MHz": 0.177}}}, "structure": {"cell": {"a": 9.814, "b": 12.214, "c": 7.627, "beta": 104.12}, "sites": [["Na", "2a", 0, 0, 0], ["Na", "2a", 0, 0.3001, 0], ["Na", "4c", 0.12, 0.1569, 0.3839], ["Na", "4c", 0.2244, 0.4468, 0.4306], ["P", "4c", 0.1386, 0.5338, 0.8076], ["P", "4c", 0.1451, 0.7758, 0.8291], ["P", "4c", 0.2293, 0.1463, 0.8431], ["O", "2b", 0, 0.3017, 0.5], ["O", "2b", 0, 0.9911, 0.5], ["O", "4c", 0.0186, 0.4523, 0.7657], ["O", "4c", 0.032, 0.8619, 0.792], ["O", "4c", 0.0787, 0.1488, 0.8541], ["O", "4c", 0.224, 0.2937, 0.2368], ["O", "4c", 0.2355, 0.6353, 0.3368], ["O", "4c", 0.2363, 0.0143, 0.2687], ["N", "4c", 0.0708, 0.6575, 0.7418], ["N", "4c", 0.192, 0.7593, 0.0551], ["N", "4c", 0.1916, 0.5385, 0.0345], ["H", "4c", 0.0101, 0.9427, 0.6059], ["H", "4c", 0.0226, 0.3506, 0.6052], ["H", "4c", 0.0368, 0.6585, 0.2972], ["H", "4c", 0.1246, 0.7958, 0.1207], ["H", "4c", 0.1168, 0.507, 0.0929]], "relaxed_in": "r²SCAN", "starting_structure": "a measured one from the Crystallography Open Database"}, "ground_state": {"method": "r²SCAN", "program": "dft", "energy_above_hull_meV_per_atom": 27, "magnetic_order": "none"}, "notes_on_the_results": {"notes": ["Where the asymmetry is near 1, Vzz's sign and axis say little."]}, "run_times": {"this_property": ["r²SCAN single point with electric field gradients (42 atoms, 96 k-points): 19 s on 16 vCPUs (AMD EPYC)."]}}